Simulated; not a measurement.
{"formula": "Tl3HoSb2Se6", "space_group": "C2/m", "property": "Bader charges", "method": {"name": "r²SCAN+rVV10, with Bader's analysis of the density", "program": "our DFT code", "known_error": "In our tests on ten compounds of lanthanides with 4f in the core, our DFT code's charge on the lanthanide was 0.03 to 0.08 e higher than VASP's, and no other element's differed by more."}, "notes": ["A Bader charge is not an oxidation state: in a salt it's usually smaller, and in an alloy it also counts how the atoms share the space.", "Our own script averages the atoms' charges, and gives any maximum of the density on a bond between two like atoms of a non-metal or metalloid to those atoms.", "The values leave out spin–orbit coupling.", "The remaining notes are on the crystal's structure and ground state.", "Ho is calculated as trivalent, with its 4f electrons held in the core, so their moment and levels are left out. Its PAW file is pslibrary's, regenerated with an added f projector that was set by agreement with VASP.", "Without spin–orbit coupling, a narrow gap in r²SCAN+rVV10 of a compound of Sb, Te, Hg or Tl can be too wide as well as too narrow.", "With spin–orbit coupling a gap in r²SCAN+rVV10 is usually too narrow, so it needn't be nearer the real one than the gap without.", "The ground state's values with spin–orbit coupling are our DFT code's without it, plus the changes that VASP finds in r²SCAN, since our DFT code can't add it with our PAW files that hold 4f electrons in the core."], "caution": "The crystal's structure or ground state is in some doubt; see the notes after the results.", "values": {"mean_charges_e": {"Tl": 0.55, "Ho": 1.86, "Sb": 1.05, "Se": -0.94}, "mean_basin_volumes_Å3": {"Tl": 30.2, "Ho": 16.3, "Sb": 22.2, "Se": 31.3}}, "structure": {"cell": {"a": 7.19, "b": 12.454, "c": 7.944, "beta": 107.54}, "sites": [["Tl", "2a", 0, 0, 0], ["Tl", "4g", 0, 0.3343, 0], ["Ho", "2d", 0, 0.5, 0.5], ["Sb", "4h", 0, 0.1666, 0.5], ["Se", "4i", 0.2384, 0, 0.7075], ["Se", "8j", 0.2351, 0.3348, 0.7093]], "relaxed_in": "r²SCAN+rVV10", "starting_structure": "a calculated one from the Alexandria database"}, "ground_state": {"method": "r²SCAN+rVV10", "program": "our DFT code", "energy_above_hull_meV_per_atom": 5, "magnetic_order_without_4f_moments": "none"}, "notes_on_the_results": {"notes": ["The remaining notes are on the crystal's structure and ground state.", "The ground state's band edges weren't searched for again with spin–orbit coupling, so its gap with that may be too wide."]}, "run_times": {"this_property": ["Our DFT code, r²SCAN+rVV10 single point with Bader charges (12 atoms, 108 k-points): 21 s on 16 vCPUs (Intel Xeon)."]}}